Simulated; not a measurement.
{"formula": "C6H7NO3S", "space_group": "Pca2_1", "property": "relaxed structure and formation energy", "method": {"name": "r²SCAN+rVV10", "program": "dft", "known_error": "On molecular and organic crystals with hydrogen in our tests, none with a Hubbard U, it put 14 formation energies 0.1 eV per atom below their measured enthalpies, and made volumes 5% too small, on average. Its competing phases and elements may have used any of our builds. Put on one zero, their energies agreed within 0.13 meV per atom in nine of ten, but about one magnetic run in fifty ended in another state."}, "notes": ["The hull is built from a list of measured and predicted phases of these elements, in the same method. Most of those were relaxed by a learned potential and then loosely by DFT, which in a few left the potential's cell as it was.", "The formation energy leaves out zero-point energy, which matters with so much hydrogen, and in our tests those of compounds rich in N–H bonds lay 0.06 to 0.19 eV per atom below their measured enthalpies.", "The cohesive energy is relative to free atoms, and not to free molecules.", "An organic compound can lie far above the hull and still keep, since its bonds change only over high barriers.", "The groups are judged by their atoms' distances, and leave out bonds to metals.", "A label such as C1 counts that element's sites, in the structure's order.", "The formation energy is relative to graphite, H₂ molecules, O₂ molecules, N₂ molecules and orthorhombic S₈.", "Our list of phases has no other structure of this formula, so none was compared.", "In a crystal of molecules, the gap in r²SCAN+rVV10 was typically 35 to 45% narrower than by G₀W₀ in our tests."], "values": {"formation_energy_eV_per_atom": -0.402, "energy_above_hull_meV_per_atom": 183, "cohesive_energy_eV_per_atom": 4.79, "band_gap_eV": 4.59, "gap_is_direct": true, "least_direct_gap_eV": 4.59, "density_g_per_cm3": 1.56, "volume_Å3_per_atom": 10.27, "magnetic_order": "none", "covalent_groups_of_non_metals_per_formula_unit": {"C6H7NO3S": 1}, "dimensions_of_bonding": 0, "is_polar": true, "nearest_neighbours_Å": {"H–N": 1.03, "C–H": 1.08, "C–C": 1.39, "O–S": 1.45}, "neighbours": {"C1": "2 C at 1.39 Å and 1 N at 1.45 Å", "C2": "2 C at 1.39 Å (121° apart) and 1 S at 1.78 Å", "C3, C4, C5 and C6": "1 H at 1.08 Å and 2 C at 1.39 Å (C–C–C 119 to 120°)", "H1 and H2": "1 N at 1.04 to 1.05 Å, facing 1 O at 1.69 Å (N–H···O 171 to 172°)", "H3": "1 N at 1.03 Å, facing 1 O at 1.85 Å (N–H···O 158°)", "H4, H5, H6 and H7": "1 C at 1.08 Å", "O1, O2 and O3": "1 S at 1.45 to 1.48 Å", "N": "3 H (1 at 1.03, 1 at 1.04 and 1 at 1.05 Å) and 1 C at 1.45 Å", "S": "3 O (1 at 1.45, 1 at 1.46 and 1 at 1.48 Å) and 1 C at 1.78 Å"}, "lowest_mixture_of_other_formulas": [{"formula": "C", "share_of_atoms": 0.333}, {"formula": "(NH4)2SO4", "space_group": "Pna2_1", "share_of_atoms": 0.312, "formation_energy_eV_per_atom": -0.92, "structure_is_from": "the Materials Project"}, {"formula": "H2O", "space_group": "R-3", "share_of_atoms": 0.25, "formation_energy_eV_per_atom": -1.067, "structure_is_from": "the Materials Project"}, {"formula": "(NH4)2S5", "space_group": "P2_1/c", "share_of_atoms": 0.104, "formation_energy_eV_per_atom": -0.3, "structure_is_from": "the Materials Project"}], "energy_above_that_mixture_meV_per_atom": 183}, "measured": ["Measured at 120 K: a = 7.511 Å, b = 7.279 Å and c = 13.898 Å (Acta Crystallographica C, 2002; COD 2012657). The relaxed volume is 2.7% smaller. In the measured cell, the relaxed fractional coordinates put every atom but H within 0.11 Å of its measured place, and every H within 0.23 Å. A measured place of H is often rough, above all where it was found with X-rays, which hardly see H and put it too near the atom that it is bonded to.", "Measured: volume 10.55 Å³/atom (120 K, diffraction)."], "structure": {"cell": {"a": 7.439, "b": 7.21, "c": 13.787}, "sites": [["C", "4a", 0.0326, 0.2353, 0], ["C", "4a", 0.0338, 0.7376, 0.3045], ["C", "4a", 0.0695, 0.6173, 0.4658], ["C", "4a", 0.0733, 0.1183, 0.8392], ["C", "4a", 0.1038, 0.6045, 0.367], ["C", "4a", 0.1064, 0.1042, 0.938], ["H", "4a", 0.0672, 0.8166, 0.6353], ["H", "4a", 0.1028, 0.3418, 0.1331], ["H", "4a", 0.1461, 0.1128, 0.1216], ["H", "4a", 0.1223, 0.5155, 0.5161], ["H", "4a", 0.1306, 0.0182, 0.7894], ["H", "4a", 0.1857, 0.4926, 0.3386], ["H", "4a", 0.1872, -0.0083, 0.9667], ["O", "4a", 0.0685, 0.2321, 0.6231], ["O", "4a", 0.1798, 0.5548, 0.163], ["O", "4a", 0.2244, 0.8859, 0.1685], ["N", "4a", 0.0568, 0.217, 0.1041], ["S", "4a", 0.092, 0.7333, 0.1796]], "relaxed_in": "r²SCAN+rVV10", "before_relaxation": {"source": "a measured one from the Crystallography Open Database", "space_group": "Pca2_1", "cell": {"a": 7.511, "b": 7.279, "c": 13.898}, "sites": [["C", "4a", 0.0293, 0.2343, 0], ["C", "4a", 0.0316, 0.7386, 0.3055], ["C", "4a", 0.0796, 0.6269, 0.4664], ["C", "4a", 0.0816, 0.1259, 0.8404], ["C", "4a", 0.1114, 0.6141, 0.3677], ["C", "4a", 0.1118, 0.1113, 0.9385], ["H", "4a", 0.053, 0.8206, 0.6356], ["H", "4a", 0.0992, 0.3211, 0.1233], ["H", "4a", 0.1247, 0.1265, 0.1204], ["H", "4a", 0.132, 0.5417, 0.5097], ["H", "4a", 0.1381, 0.0434, 0.7971], ["H", "4a", 0.1872, 0.5207, 0.3432], ["H", "4a", 0.188, 0.0183, 0.9632], ["O", "4a", 0.0757, 0.2298, 0.6274], ["O", "4a", 0.1674, 0.5557, 0.1638], ["O", "4a", 0.2175, 0.8823, 0.1692], ["N", "4a", 0.0522, 0.2164, 0.1039], ["S", "4a", 0.0853, 0.7341, 0.1811]]}}, "notes_on_the_results": {"notes": ["DFT reaches this structure both by itself and after a learned potential has taken the relaxation's first steps. No distortion of lower symmetry was looked for, except any that an order of spins or orbitals brings, so the crystal may be unstable against one.", "The strongest bonds, judged by their lengths, form separate C₆H₇O₃NS groups, and the shortest contact between those is H–O at 1.69 Å. Between atoms other than H it is O–N at 2.73 Å.", "No moments survive from a start with parallel spins.", "The band gap is direct, at Γ. The valence bands are as high at a point near k = (0.17, 0.5, 0), to within 0.01 eV. Here k is in the reciprocal axes of the conventional cell."]}, "run_times": {"relaxation_and_ground_state": ["The learned potential PET-MAD, first guess at the structure, which DFT may not use (72 atoms): 64 s on 4 vCPUs (AMD EPYC).", "r²SCAN+rVV10 single point, 2 runs (72 atoms, 18 k-points, spin-polarised): 27 to 35 s each on 16 vCPUs (Intel Xeon).", "r²SCAN+rVV10 relaxation, 5 runs (72 atoms): from 20 s (8 k-points, 4 steps) to 2.4 min (18 k-points, 10 steps) on 16 vCPUs, summing to 5.3 min.", "r²SCAN+rVV10 single point with band energies, 2 runs (72 atoms, 18 k-points): 22 s (bands at 37 k-points) and 26 s (bands at 21 k-points) on 16 vCPUs (AMD EPYC).", "Together these used 2.0 vCPU-hours."]}}